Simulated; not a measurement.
{"formula": "Nb2Co2AlBi", "space_group": "I-42d", "property": "lattice thermal conductivity", "of": {"temperature_K": 300}, "method": {"name": "the phonons' Boltzmann equation with three-phonon, four-phonon and isotope scattering, and wave-like tunnelling between branches, on forces from r²SCAN", "program": "The DFT code, phono3py 4.13 and FourPhonon 1.3, with our own scripts for the force constants", "known_error": "In our test of r²SCAN near 300 K on 44 crystals that are bonded in three dimensions, it lay typically 13% above single crystals' measured values and 50% above polycrystals', and one in ten was off by a factor of 2."}, "notes": ["The conductivity is a mean over directions, for the perfect lattice as it is at 0 K, whether or not that survives to this temperature.", "The force constants were fitted to the forces in 118 randomly displaced supercells, with Born charges found by perturbation theory with r²SCAN.", "The strongest bonds set the cubic forces' share, which says little of a loosely held atom.", "The carriers' medians are weighted by the heat that each mode carries, and that of the free path needn't be the product of the other two. These medians follow whichever modes still carry the heat, so more scattering can raise them.", "Branches are counted from the lowest at each wavevector.", "The phonons' mesh has 810 wavevectors, and a listed mode's share of the heat is that of all its equivalent wavevectors together. The modes nearest Γ also stand for the longer waves that the mesh misses, so their shares, and those of the lowest frequencies, depend on the mesh.", "Tunnelling between branches is in the conductivity, and is left out of the shares of the heat and of the medians.", "The grains' walls are taken to scatter every phonon. The values by axis within one grain include tunnelling.", "The crystal is taken as perfectly ordered, and any mixing of its elements on one kind of site, as in a solid solution, would usually lower the conductivity, and greatly if their masses differ widely.", "Wavevectors q are in the reciprocal axes of the conventional cell.", "The vibrations are calculated without spin–orbit coupling, which can shift them with such heavy atoms.", "The remaining notes are on the crystal's structure and ground state.", "r²SCAN puts the magnetic metals Cr, Fe and Co too low in energy beside many of their compounds, so one that has been made can seem unstable, most of all where that element is among its competing phases.", "In an intermetallic compound, boride, carbide or silicide of a transition metal, the gap in r²SCAN can be too wide as well as too narrow."], "structure": {"cell": {"a": 5.896, "c": 11.782}, "sites": [["Nb", "8c", 0, 0, 0.2409], ["Co", "8d", 0.2343, 0.25, 0.125], ["Al", "4a", 0, 0, 0], ["Bi", "4b", 0, 0, 0.5]], "relaxed_in": "r²SCAN", "starting_structure": "a calculated one from the Open Quantum Materials Database"}, "values": {"conductivity_W_per_m_K": 12, "conductivity_by_axis_W_per_m_K": {"a": 13, "b": 13, "c": 9.5}, "isotopically_pure_conductivity_W_per_m_K": 12, "conductivity_in_100_nm_grains_W_per_m_K": 6.4, "conductivity_by_axis_within_one_100_nm_grain_W_per_m_K": {"a": 7.2, "b": 7.2, "c": 4.7}, "frequency_below_which_heat_is_carried_in_100_nm_grains_cm-1": {"50%": 80, "90%": 173}, "percent_of_heat_by_the_lowest_three_branches_in_100_nm_grains": 60, "lattice_thermal_diffusivity_mm2_per_s": 5.3, "isochoric_heat_capacity_MJ_per_m3_K": 2.21, "heat_carriers": {"median_free_path_nm": 86, "median_speed_km_per_s": 2.8, "median_lifetime_ps": 25, "percent_of_heat_capacity_that_carries_half_the_heat": 1.0}, "frequency_below_which_heat_is_carried_cm-1": {"50%": 63, "90%": 137}, "percent_of_heat_by_frequency_cm-1": {"0 to 20": 7, "20 to 40": 18, "40 to 60": 23, "60 to 80": 21, "80 to 100": 11, "100 to 120": 7, "120 to 140": 4, "140 to 160": 3, "160 to 180": 2, "over 180": 5}, "percent_of_heat_by_branch": {"1": 22, "2": 27, "3": 26, "4": 4, "5": 4, "6": 2, "7 to 36": 14}, "modes_that_carry_the_most_heat": [{"branch": 3, "at": "q = (1/9, 0, 0)", "equivalent_wavevectors": 4, "frequency_cm-1": 37, "speed_km_per_s": 5.7, "lifetime_ps": 78, "percent_of_heat": 4.2}, {"branch": 3, "at": "q = (1/9, 0, 1/5)", "equivalent_wavevectors": 8, "frequency_cm-1": 46, "speed_km_per_s": 5.2, "lifetime_ps": 53, "percent_of_heat": 3.9}, {"branch": 2, "at": "q = (1/9, 0, 0)", "equivalent_wavevectors": 4, "frequency_cm-1": 18, "speed_km_per_s": 2.9, "lifetime_ps": 200, "percent_of_heat": 2.8}, {"branch": 3, "at": "q = (0, 0, 1/5)", "equivalent_wavevectors": 2, "frequency_cm-1": 32, "speed_km_per_s": 5.7, "lifetime_ps": 110, "percent_of_heat": 2.5}, {"branch": 3, "at": "q = (1/9, 1/9, 1/5)", "equivalent_wavevectors": 8, "frequency_cm-1": 56, "speed_km_per_s": 5.0, "lifetime_ps": 41, "percent_of_heat": 2.5}, {"branch": 2, "at": "q = (1/9, 0, 1/5)", "equivalent_wavevectors": 8, "frequency_cm-1": 29, "speed_km_per_s": 3.4, "lifetime_ps": 70, "percent_of_heat": 2.2}, {"branch": 3, "at": "q = (1/9, 1/9, 0)", "equivalent_wavevectors": 4, "frequency_cm-1": 49, "speed_km_per_s": 5.3, "lifetime_ps": 55, "percent_of_heat": 2.1}, {"branch": 1, "at": "q = (1/9, 0, 0)", "equivalent_wavevectors": 4, "frequency_cm-1": 18, "speed_km_per_s": 2.8, "lifetime_ps": 150, "percent_of_heat": 2.1}], "heat_capacity_weighted_anharmonic_linewidth_percent_of_frequency": 0.59, "cubic_forces_at_classical_thermal_displacements_percent_of_harmonic": 11, "four_phonon_percent_of_heat_carrying_phonons_scattering": 2, "tunnelling_percent_of_conductivity": 2}, "ground_state": {"method": "r²SCAN", "program": "dft", "energy_above_hull_meV_per_atom": 144, "magnetic_order": "none"}, "notes_on_the_results": {"notes": ["The conductivity would be 2% higher without four-phonon scattering, and 1% higher in the relaxation-time approximation.", "Our own correction for the longest sound waves, which phono3py's mesh samples poorly, gives 12% of the conductivity.", "By the fitted force constants, the lowest optical mode at Γ is 85 cm⁻¹, moving the atoms mostly perpendicular to c, with 70% of its kinetic energy on Bi and 23% on Nb; and the lowest mode of the waves that double the cell, at the zone-boundary point q = (0, 0, 1), is 65 cm⁻¹, moving the atoms mostly perpendicular to c, with 65% of its kinetic energy on Bi, 23% on Nb and 12% on Co. A mode can be low because its atoms are heavy, so these shares needn't show which atom is held most loosely.", "A separate calculation of its harmonic spectrum, by frozen waves, found no imaginary mode at its own wavevectors."]}, "run_times": {"this_property": ["Drawing of randomly displaced supercells: 2 s on 4 vCPUs (AMD EPYC).", "r²SCAN single point, 98 runs: from 7 s (48 atoms, 2×2×2 k-mesh) to 67 s (60 atoms, 16 k-points) on 16 vCPUs, summing to 43 min.", "r²SCAN single point, 24 runs (36 atoms): from 34 s (9 k-points) to 54 s (12 k-points) on 4 vCPUs (Intel Xeon), summing to 18 min.", "r²SCAN DFPT permittivity and Born charges with their ground state (12 atoms, 147 k-points, further k-points of its own for the field's response): 80 s on 16 vCPUs (Intel Xeon).", "phono3py and FourPhonon, phonon Boltzmann transport with three-phonon scattering and randomly sampled four-phonon processes, after a fit of force constants to given forces (12 atoms, 810 three-phonon q-points): 4.3 min on 16 vCPUs (AMD EPYC).", "Together these used 14 vCPU-hours."]}}